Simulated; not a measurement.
{"formula": "CeCdPN", "space_group": "R-3m", "property": "effective masses", "method": {"name": "r²SCAN without spin–orbit coupling or phonons, as the bare bands' conductivity masses, averaged over each edge's carriers at 300 K", "program": "The DFT code and BoltzTraP2 26.3.1"}, "notes": ["A carrier's mass is the harmonic mean over directions.", "The distance to the next band is the least at one k-point, among the states within 0.1 eV of the edge.", "Spin–orbit coupling splits a degenerate valence top, and can make the holes' density-of-states mass lighter.", "Coordinates of k are in the reciprocal axes of the conventional cell."], "caution": "Some of these results are doubtful; see the notes after them.", "values": {"electron_mass_mₑ": 3.5, "electron_masses_by_direction_mₑ": {"in the ab plane": 7.0, "along c": 1.7}, "electron_density_of_states_mass_mₑ": 3.4, "effective_density_of_conduction_states_at_300_K_per_cm3": 1.6e+20, "conduction_bottom_at": "Γ", "distance_to_the_next_conduction_band_eV": 0.17, "hole_mass_mₑ": 1.1, "hole_masses_by_direction_mₑ": {"in the ab plane": 0.84, "along c": 2.9}, "hole_density_of_states_mass_mₑ": 2.2, "effective_density_of_valence_states_at_300_K_per_cm3": 8.2e+19, "valence_top_at": "zone-boundary point k = (0, 0, 1.5)", "distance_to_the_next_valence_band_eV": 0.0}, "structure": {"cell": {"a": 4.096, "c": 31.585}, "sites": [["Ce", "6c", 0, 0, 0.1237], ["Cd", "6c", 0, 0, 0.302], ["P", "6c", 0, 0, 0.3932], ["N", "6c", 0, 0, 0.1929]], "relaxed_in": "r²SCAN", "starting_structure": "a calculated one from the Alexandria database"}, "ground_state": {"method": "r²SCAN", "program": "dft", "energy_above_hull_meV_per_atom": 84, "magnetic_order": "none"}, "notes_on_the_results": {"notes": ["Two bands meet at the valence top, to within 5 meV.", "The gap of these bands, 0.63 eV, is well under HSE06's with spin–orbit coupling, 1.15, so their edges may be other states than the real ones, or have other shapes.", "The conduction band may be cerium's 4f, which r²SCAN misplaces.", "The remaining notes are on the crystal's structure and ground state.", "At its size, the gap in r²SCAN is typically 20 to 40% too narrow, by our tests, and can be under half the real one."], "on_the_method": {"known_error": "We have no test on bands as narrow as its electrons', whose masses depend strongly on the functional, and whose real carriers often hop as small polarons."}}, "run_times": {"this_property": ["r²SCAN single point with band energies, 4 runs (8 atoms, 169 k-points): from 13 s (bands at 49 k-points) to 31 s (bands at 148 k-points) on 4 vCPUs (Intel Xeon), summing to 86 s.", "r²SCAN single point with band energies, 2 runs (8 atoms, 169 k-points, bands at 320 k-points): 10 to 27 s each on 16 vCPUs.", "BoltzTraP2, band interpolation and Boltzmann transport (8 atoms, 14 bands, 308 irreducible k-points): 37 s on 4 vCPUs (Intel Xeon).", "Together these used 18 vCPU-minutes."]}}